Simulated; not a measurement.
{"formula": "Li4RhGeO6", "space_group": "C2", "property": "band gap", "method": {"name": "HSE06, without phonons or spin–orbit coupling", "program": "dft", "known_error": "In our one test on a magnet of a 4d or 5d metal HSE06's gap was about 2 eV wider than the measured one, and in 44 magnetic insulators of 3d metals it missed by 0.7 eV on average."}, "notes": ["Whether the gap is direct is judged in the zone of the magnetic cell, which is twice as large as the crystal's primitive cell and folds its bands.", "An atomic sphere holds only a third to three quarters of a 4d or 5d ion's spin.", "The remaining notes are on the crystal's structure and ground state.", "r²SCAN can choose the wrong magnetic order, or give one to a crystal that really has none."], "caution": "Some of these results are doubtful; see the notes after them.", "values": {"band_gap_eV": 1.72, "gap_type": "direct", "least_direct_gap_eV": 1.72, "sizes_of_the_largest_moments_within_atomic_spheres_μB": {"Rh": 0.57, "O": 0.11}}, "structure": {"cell": {"a": 5.076, "b": 8.671, "c": 5.055, "beta": 110.15}, "sites": [["Li", "2a", 0, 0, 0], ["Li", "2a", 0, 0.3198, 0], ["Li", "2a", 0, 0.6478, 0], ["Li", "2b", 0, 0.1517, 0.5], ["Rh", "2b", 0, 0.485, 0.5], ["Ge", "2b", 0, 0.8233, 0.5], ["O", "4c", 0.2224, 0.6622, 0.7273], ["O", "4c", 0.2364, 0.8315, 0.2748], ["O", "4c", 0.2415, 0.9744, 0.7302]], "relaxed_in": "r²SCAN", "starting_structure": "a calculated one from the Open Quantum Materials Database"}, "ground_state": {"method": "r²SCAN", "program": "dft", "energy_above_hull_meV_per_atom": 2, "band_gap_eV": 0.29, "magnetic_order": "antiferromagnetic", "kind_of_order_is_decided_in_this_method": false}, "notes_on_the_results": {"notes": ["HSE06 can hold up moments and open a false gap in a compound of a 4d or 5d metal that is really a metal, as many ruthenates and molybdates are.", "The remaining notes are on the crystal's structure and ground state.", "The magnetic order is undecided, since the lowest states are too close to rank with confidence.", "The gap depends on the order: in r²SCAN and on the same k-points, another state, with a net moment of 1.0 μB per formula unit, has no gap.", "The ground state leaves out spin–orbit coupling, which is strong on Rh, and can change or remove the moments, and with them the order and any gap."]}, "run_times": {"this_property": ["HSE06 single point with band energies, 2 runs (24 atoms, 32 k-points, spin-polarised): 27 s (bands at 7 k-points) and 57 s (bands at 5 k-points) on 16 vCPUs."]}}